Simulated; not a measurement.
{"formula": "BaSrVF6", "space_group": "P-31c", "property": "surface energy and band edges", "of": {"face": "(0 0 0 1)", "termination": "half a plane of Ba, with 3 F at 1.53 Å beneath it as cut"}, "method": {"name": "r²SCAN+U (U = 1 eV on V) on a slab", "program": "dft"}, "notes": ["The cut leaves half of one plane on each side, and a face that ends in a whole plane can have very different values.", "The cut breaks 9.8 Ba–F (2.61 Å) bonds per nm², for the two new faces together.", "With a U, the d or f electrons at a face may have several states, and no other was sought.", "The slab is bare and stoichiometric. A learned potential (PET-OMat) chose its cut and starting positions, from which r²SCAN+U relaxed it, with its middle held.", "The remaining notes are on the crystal's structure and ground state.", "In our tests on five chlorides and bromides, the gap in r²SCAN with a U was up to 1.5 eV too narrow. We have tested no fluoride, whose gap may be several eV too narrow.", "r²SCAN+U can choose the wrong magnetic order, or give one to a crystal that really has none."], "caution": "Some of these results are doubtful; see the notes after them.", "values": {"surface_energy_J_per_m2": null, "ionisation_energy_eV": null, "electron_affinity_eV": null}, "structure": {"cell": {"a": 5.943, "c": 10.785}, "sites": [["Ba", "2b", 0, 0, 0], ["Sr", "2c", "1/3", "2/3", 0.25], ["V", "2d", "2/3", "1/3", 0.25], ["F", "12i", 0.0394, 0.3748, 0.6416]], "relaxed_in": "r²SCAN+U (U = 1 eV on V)", "starting_structure": "a calculated one from the Alexandria database", "slab": {"atoms": 72, "thickness_A": 21.6, "surface_cell": {"a": 5.94, "b": 10.29, "gamma": 90.0}}}, "ground_state": {"method": "r²SCAN+U", "program": "dft", "energy_above_hull_meV_per_atom": 101, "magnetic_order": "ferromagnetic", "kind_of_order_is_decided_in_this_method": false}, "notes_on_the_results": {"notes": ["More than 3.5 Å below the face, neighbouring atoms move 0.7 Å against each other as the slab relaxes, so it may no longer be a piece of this crystal. So its figures are unreliable, and none is given as a value.", "The remaining notes are on the crystal's structure and ground state.", "The magnetic order is undecided, since the lowest states are too close to rank with confidence.", "The gap depends on the order: in r²SCAN+U and on the same k-points, another state, with opposed spins and no net moment, has a gap that is 0.09 eV wider."], "on_the_method": {"known_error": "None applies, since it gives no value."}}, "run_times": {"this_property": ["The learned potential PET-OMat, first guess at the structure, which DFT may not use (18 atoms): 10 s on 4 vCPUs (Intel Xeon).", "The learned potential PET-OMat, screening and relaxations of candidate slabs, 4 runs: from 89 s (at most 96 atoms, 1 face) to 7.4 min (at most 96 atoms, 12 faces) on 16 vCPUs (AMD EPYC), summing to 18 min.", "r²SCAN+U relaxation in a fixed cell, 6 runs (6 k-points, spin-polarised, cell with vacuum): from 34 s (36 atoms, 8 steps) to 3.8 min (54 atoms, 10 steps) on 16 vCPUs, summing to 8.8 min.", "r²SCAN+U single point, 8 runs (spin-polarised): from 21 s (36 atoms, 8 k-points, cell with vacuum) to 1.8 min (54 atoms, 8 k-points, cell with vacuum) on 16 vCPUs, summing to 8.2 min.", "r²SCAN+U single point, 2 runs (18 atoms, spin-polarised): 61 s (40 k-points) and 82 s (56 k-points) on 4 vCPUs (Intel Xeon).", "r²SCAN+U single point with band energies, 2 runs (8 k-points, bands at 22 k-points, spin-polarised, cell with vacuum): 3.3 min (54 atoms) and 6.2 min (72 atoms) on 16 vCPUs.", "r²SCAN+U single point with band energies (18 atoms, 32 k-points, bands at 1 k-point, spin-polarised): 38 s on 4 vCPUs (Intel Xeon).", "HSE06 single point, 2 runs (spin-polarised): 39 s (18 atoms, 32 k-points) and 6.1 min (36 atoms, 6 k-points, cell with vacuum) on 16 vCPUs.", "Together these used 14 vCPU-hours.", "These runs were for 4 cuts of its faces together."]}}